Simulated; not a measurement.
{"formula": "Cu2CdCl4", "space_group": "P-42m", "property": "effective masses", "method": {"name": "r²SCAN without spin–orbit coupling or phonons, as the bare bands' conductivity masses, averaged over each edge's carriers at 300 K", "program": "The DFT code and BoltzTraP2 26.3.1"}, "notes": ["A carrier's mass is the harmonic mean over directions.", "The distance to the next band is the least at one k-point, among the states within 0.1 eV of the edge.", "Spin–orbit coupling splits a degenerate valence top, and can make the holes' density-of-states mass lighter.", "The remaining notes are on the crystal's structure and ground state.", "r²SCAN binds monovalent Cu in halides too weakly against divalent Cu and the metal, by 0.3 to 0.5 eV for each Cu atom in our tests against measurement. So it makes the real CuCl, CuBr and CuI unstable, and halides with less Cu too stable.", "r²SCAN puts Cu's and Ag's filled d levels too high, so such a compound's gap is typically 1 to 2 eV too narrow, and can close."], "caution": "Some of these results are doubtful; see the notes after them.", "values": {"electron_mass_mₑ": 0.37, "electron_masses_by_direction_mₑ": {"in the ab plane": 0.37, "along c": 0.38}, "electron_density_of_states_mass_mₑ": 0.36, "effective_density_of_conduction_states_at_300_K_per_cm3": 5.5e+18, "conduction_bottom_at": "Γ", "distance_to_the_next_conduction_band_eV": 2.81, "hole_mass_mₑ": 3.8, "hole_masses_by_direction_mₑ": {"in the ab plane": 2.9, "along c": 9.6}, "hole_density_of_states_mass_mₑ": 6.4, "effective_density_of_valence_states_at_300_K_per_cm3": 4.1e+20, "valence_top_at": "Γ", "distance_to_the_next_valence_band_eV": 0.0}, "structure": {"cell": {"a": 5.374, "c": 5.671}, "sites": [["Cu", "2e", 0.5, 0, 0], ["Cd", "1b", 0.5, 0.5, 0.5], ["Cl", "4n", 0.2383, 0.2383, 0.2346]], "relaxed_in": "r²SCAN", "starting_structure": "a calculated one, made by putting other elements into a structure from the Materials Project or the Crystallography Open Database and relaxing it with the learned potential PET-OMat"}, "ground_state": {"method": "r²SCAN", "program": "dft", "energy_above_hull_meV_per_atom": 68, "magnetic_order": "none"}, "notes_on_the_results": {"notes": ["Two bands meet at the valence top, to within 5 meV.", "The gap of these bands, 1.07 eV, is well under HSE06's with spin–orbit coupling, 2.42, so their edges may be other states than the real ones, or have other shapes."], "on_the_method": {"known_error": "We have no test on bands as narrow as its holes', whose masses depend strongly on the functional, and whose real carriers often hop as small polarons."}}, "run_times": {"this_property": ["r²SCAN single point with band energies, 3 runs (7 atoms, 54 k-points): from 11 s (bands at 25 k-points) to 19 s (bands at 163 k-points) on 4 vCPUs (Intel Xeon), summing to 45 s.", "r²SCAN single point with band energies, 3 runs (7 atoms, 54 k-points): from 11 s (bands at 209 k-points) to 27 s (bands at 320 k-points) on 16 vCPUs, summing to 51 s.", "BoltzTraP2, band interpolation and Boltzmann transport (7 atoms, 5 bands, 422 irreducible k-points): 19 s on 4 vCPUs (AMD EPYC).", "Together these used 18 vCPU-minutes."]}}